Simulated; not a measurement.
{"formula": "MnScCl5", "space_group": "C2/c", "property": "electric field gradients and quadrupole couplings", "method": {"name": "r²SCAN+U+rVV10 (U = 1.7 eV on Mn)", "program": "dft", "known_error": "In our tests on 74 crystals, none a known magnet or with a U, 83 quadrupole couplings lay typically 10% from the measured ones, but small ones can be far off, and in four salts with nearly degenerate d orbitals Fe's Mössbauer splittings were mostly 1.6 to 3 times too large."}, "notes": ["The gradients are for atoms at rest. Vzz is the tensor's principal value of largest size. A coupling is the size of eQVzz/h, for the isotope's tabulated quadrupole moment Q (Stone, IAEA, INDC(NDS)-0833, 2021). A site's number counts its element's sites in the structure's order.", "The gradients are those of the magnetic state, whose order, uneven filling of the orbitals or slight distortion can give a site a gradient or an asymmetry that the structure's symmetry forbids. Where it makes a site's atoms differ, the largest is given. An NQR line leaves out the hyperfine field of that order, which would split it.", "The remaining notes are on the crystal's structure and ground state.", "In our tests on five chlorides and bromides, the gap in r²SCAN with a U was up to 1.5 eV too narrow.", "r²SCAN+U+rVV10 can choose the wrong magnetic order, or give one to a crystal that really has none."], "structure": {"cell": {"a": 9.715, "b": 8.889, "c": 9.856, "beta": 119.89}, "sites": [["Mn", "4e", 0, 0.1428, 0.25], ["Sc", "4c", 0.25, 0.25, 0], ["Cl", "4e", 0, 0.694, 0.25], ["Cl", "8f", 0.1132, 0.3152, 0.1474], ["Cl", "8f", 0.1821, -0.021, 0.986]], "relaxed_in": "r²SCAN+U+rVV10 (U = 1.7 eV on Mn)", "starting_structure": "a calculated one from the Alexandria database"}, "values": {"sites": {"Mn": {"Vzz_1e21_V_per_m2": -2.85, "asymmetry": 0.34, "isotope": "55Mn", "quadrupole_coupling_size_MHz": 22.8, "highest_NQR_line_MHz": 6.68}, "Sc": {"Vzz_1e21_V_per_m2": 1.35, "asymmetry": 0.65, "isotope": "45Sc", "quadrupole_coupling_size_MHz": 7.19, "highest_NQR_line_MHz": 1.47}, "Cl1": {"Vzz_1e21_V_per_m2": 10.0, "asymmetry": 0.21, "Vzz_axis": "towards a neighbouring Sc", "isotope": "35Cl", "quadrupole_coupling_size_MHz": 19.8, "highest_NQR_line_MHz": 9.97}, "Cl2": {"Vzz_1e21_V_per_m2": 8.59, "asymmetry": 0.56, "Vzz_axis": "at 22° to its shortest bond (to Mn)", "isotope": "35Cl", "quadrupole_coupling_size_MHz": 17.0, "highest_NQR_line_MHz": 8.91}, "Cl3": {"Vzz_1e21_V_per_m2": 8.25, "asymmetry": 0.62, "Vzz_axis": "at 20° to its shortest bond (to Mn)", "isotope": "35Cl", "quadrupole_coupling_size_MHz": 16.3, "highest_NQR_line_MHz": 8.67}}}, "ground_state": {"method": "r²SCAN+U+rVV10", "program": "dft", "energy_above_hull_meV_per_atom": 92, "magnetic_order": "antiferromagnetic"}, "notes_on_the_results": {"notes": ["By Löwdin's projections, Cl1's p orbital along the axis of Vzz holds 1.73 electrons, and the two across it 1.89 each on average; Cl2's p orbital along the axis of Vzz holds 1.77 electrons, and the two across it 1.89 each on average; Cl3's p orbital along the axis of Vzz holds 1.77 electrons, and the two across it 1.89 each on average. These counts move charge from anions to cations, so they compare only between sites with like neighbours, and to about 0.03 electron. In our tests an imbalance of under 0.2 electron followed the gradient poorly."]}, "run_times": {"this_property": ["r²SCAN+U+rVV10 single point with electric field gradients (14 atoms, 128 k-points, spin-polarised): 68 s on 16 vCPUs (Intel Xeon).", "r²SCAN+U+rVV10 single point (14 atoms, 128 k-points, spin-polarised): 28 s on 16 vCPUs (AMD EPYC).", "Together these used 26 vCPU-minutes."]}}